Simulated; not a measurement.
{"formula": "NaNb13O33", "space_group": "C2/m", "property": "elastic stiffness", "method": {"name": "r²SCAN, from the stresses under small strains with the atoms relaxed, at 0 K", "program": "dft", "known_error": "In our tests of r²SCAN on semiconductors and insulators without moments, the bulk modulus was typically 6% from the measured one (167 crystals), and the shear modulus 4%, mostly too high (57)."}, "notes": ["The remaining notes are on the crystal's structure and ground state.", "The gap in r²SCAN is typically 20 to 30% too narrow, by our tests."], "caution": "Some of these results are doubtful; see the notes after them.", "values": {"bulk_modulus_GPa": null, "shear_modulus_GPa": null, "young_modulus_GPa": null, "poisson_ratio": null, "elastically_stable": null, "elastic_constants_GPa": null, "density_g_per_cm3": 4.4}, "structure": {"cell": {"a": 22.539, "b": 3.815, "c": 15.443, "beta": 91.57}, "sites": [["Na", "2a", 0, 0, 0], ["Nb", "2d", 0, 0.5, 0.5], ["Nb", "4i", 0.208, 0, 0.1262], ["Nb", "4i", 0.2756, 0, 0.3627], ["Nb", "4i", 0.3445, 0, 0.5948], ["Nb", "4i", 0.3634, 0, 0.0313], ["Nb", "4i", 0.4129, 0, 0.8237], ["Nb", "4i", 0.4299, 0, 0.2711], ["O", "2c", 0, 0, 0.5], ["O", "4i", 0.0706, 0, 0.747], ["O", "4i", 0.1102, 0, 0.1636], ["O", "4i", 0.1527, 0, 0.9971], ["O", "4i", 0.1798, 0, 0.4004], ["O", "4i", 0.233, 0, 0.2359], ["O", "4i", 0.249, 0, 0.6375], ["O", "4i", 0.2775, 0, 0.0691], ["O", "4i", 0.3047, 0, 0.4736], ["O", "4i", 0.3181, 0, 0.8884], ["O", "4i", 0.3469, 0, 0.3053], ["O", "4i", 0.371, 0, 0.7127], ["O", "4i", 0.4009, 0, 0.1331], ["O", "4i", 0.4178, 0, 0.5482], ["O", "4i", 0.4311, 0, 0.9543], ["O", "4i", 0.4653, 0, 0.3799], ["O", "4i", 0.488, 0, 0.7906]], "relaxed_in": "r²SCAN", "starting_structure": "a calculated one from the Materials Project"}, "ground_state": {"method": "r²SCAN", "program": "dft", "energy_above_hull_meV_per_atom": 8, "magnetic_order": "none"}, "notes_on_the_results": {"notes": ["Two cells with opposite strains lie on average 0.10 meV per atom lower than they would if their stress were linear in the strain, so the stresses give no reliable elastic constants. That happens where the structure is a shallow saddle at 0 K, so that a small strain of either sign tips its atoms off their places.", "A linear fit to the stresses all the same gives, in GPa, C₁₁ = 268, C₁₂ = 114, C₁₃ = 109, C₂₂ = 315, C₂₃ = 91.2, C₃₃ = 271, C₄₄ = 47.6, C₅₅ = 72.1, C₆₆ = 33.3, C₁₅ = −35.4, C₂₅ = −8.1, C₃₅ = 22.4, C₄₆ = −2.3 (atoms relaxed under strains of about 1%, x along a and y in the plane of a and b). Hill's mean of those gives a bulk modulus of 164 GPa and a shear modulus of 60.4 GPa. These numbers may be far off, and don't count as results."]}, "run_times": {"this_property": ["r²SCAN relaxation in a fixed cell for the elastic constants, 9 runs (47 atoms, 40 k-points): from 34 s (1 step) to 5.1 min (9 steps) on 16 vCPUs, summing to 20 min."]}}